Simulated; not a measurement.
{"formula": "C36H30Ge2O2", "space_group": "P-1", "property": "refractive index and optical absorption", "method": {"name": "r²SCAN+rVV10 by independent particles, moved to HSE06's gap, without excitons, local fields, phonons or spin–orbit coupling", "program": "dft", "known_error": "In our tests on three crystals of molecules or rare-gas atoms the refractive index was 6 to 9% too high, partly because their relaxed cells are denser than the measured ones."}, "notes": ["Local fields, which are strong in a molecule or a molecular ion, would lower the index most along its bonds, and can halve the birefringence, though they hardly changed a carbonate's.", "The onsets rest on HSE06's gap, which is too narrow in such crystals, and leave out excitons, which lower a real edge and so take back much of that error, or reverse it. In our two tests, that gap lay 0.3 and 0.4 eV above the measured edge of absorption.", "Coordinates of k are in the reciprocal axes of the conventional cell.", "The remaining notes are on the crystal's structure and ground state.", "In a crystal of molecules, the gap in r²SCAN+rVV10 was typically 35 to 45% narrower than by G₀W₀ in our tests."], "values": {"refractive_index_at_long_wavelengths": 1.73, "electronic_permittivity": 3.0, "refractive_index_at_589_nm": 1.77, "refractive_index_at_589_nm_by_polarisation": {"at 31° from c": 1.7, "at 30° from b": 1.78, "at 53° from a": 1.82}, "birefringence_at_long_wavelengths": 0.106, "birefringence_at_589_nm": 0.116, "abbe_number": 29, "onset_of_direct_absorption_at_1_per_μm_eV": 5.4, "onset_above_band_gap_eV": 0.47, "onset_of_direct_absorption_at_10_per_μm_eV": 5.79, "direct_absorption_at_589_nm_per_μm": 0, "efficiency_of_an_ideal_solar_cell_0.5_μm_thick_by_direct_absorption_percent": 0.0}, "structure": {"cell": {"a": 8.47, "b": 9.434, "c": 11.097, "alpha": 65.43, "beta": 88.66, "gamma": 66.56}, "sites": [["Ge", "2i", 0.1739, 0.3679, 0.183], ["H", "2i", 0.0433, 0.2542, 0.8881], ["H", "2i", 0.043, 0.4496, 0.4127], ["H", "2i", 0.0251, 0.9718, 0.1243], ["H", "2i", 0.0467, 0.8204, 0.789], ["H", "2i", 0.1593, 0.6237, 0.4323], ["H", "2i", 0.1902, 0.251, 0.7003], ["H", "2i", 0.2422, 0.8981, 0.632], ["H", "2i", 0.3003, 0.7957, 0.4545], ["H", "2i", 0.2802, 0.0035, 0.9277], ["H", "2i", 0.3296, 0.9082, 0.1972], ["H", "2i", 0.3565, 0.0299, 0.4236], ["H", "2i", 0.3731, 0.2338, 0.5248], ["H", "2i", 0.453, 0.2597, 0.0216], ["H", "2i", 0.4341, 0.3845, 0.7375], ["H", "2i", 0.4975, 0.3904, 0.2518], ["C", "2i", 0.0121, 0.3192, 0.3016], ["C", "2i", 0.0204, 0.6258, 0.5977], ["C", "2i", 0.0698, 0.7781, 0.7103], ["C", "2i", 0.0897, 0.7172, 0.1458], ["C", "2i", 0.1286, 0.8443, 0.152], ["C", "2i", 0.1334, 0.6664, 0.5106], ["C", "2i", 0.1812, 0.8205, 0.6226], ["C", "2i", 0.2133, 0.764, 0.5231], ["C", "2i", 0.222, 0.5522, 0.1818], ["C", "2i", 0.2997, 0.8084, 0.1934], ["C", "2i", 0.3085, 0.1353, 0.7225], ["C", "2i", 0.3585, 0.9966, 0.8499], ["C", "2i", 0.386, 0.1634, 0.2197], ["C", "2i", 0.3931, 0.5174, 0.2239], ["C", "2i", 0.4323, 0.6446, 0.2297], ["C", "2i", 0.4108, 0.1254, 0.6239], ["C", "2i", 0.437, 0.0233, 0.3469], ["C", "2i", 0.49, 0.1525, 0.1213], ["O", "2i", 0.0806, 0.4202, 0.0163]], "relaxed_in": "r²SCAN+rVV10", "starting_structure": "a measured one from the Crystallography Open Database"}, "ground_state": {"method": "r²SCAN+rVV10", "program": "dft", "energy_above_hull_meV_per_atom": 232, "magnetic_order": "none"}, "notes_on_the_results": {"notes": ["Every transition is moved up by 1.28 eV, which makes the least direct gap 4.94 eV, as in HSE06. That is also its band gap, to within 0.02 eV.", "The transition across r²SCAN+rVV10's least direct gap, at a point near k = (0.13, 0.6, 0.25), is forbidden or nearly so: its Kane energy 2|p|²/m is under 0.01 eV. The first transition at that point whose mean Kane energy is 1 eV or more lies 0.99 eV higher.", "Direct absorption that is under 1 per μm, but can still matter in a thick piece, begins at the least direct gap of 4.94 eV.", "Some polarisation reaches 1 per μm at 5.05 eV, and at 5.68 eV all of them do, a spread of 0.63 eV. The first polarisation lies at 4° from b and the last nearly perpendicular to the ab plane, 84° apart. In between, the strongest absorption falls back to 0.33 per μm, at 5.16 eV.", "Up to 12 eV, the mean ε₂, smoothed by 0.1 eV, has a peak of 8.8 at 6.5 eV."]}, "run_times": {"this_property": ["HSE06 single point with band energies (70 atoms, 8 k-points, bands at 7 k-points): 24 s on 32 vCPUs (AMD EPYC).", "r²SCAN+rVV10 single point with independent-particle optics (70 atoms, 36 k-points, 280 bands, k·p interpolation between the k-points): 40 s on 16 vCPUs (AMD EPYC).", "r²SCAN+rVV10 single point with independent-particle optics (70 atoms, 36 k-points, 1 k-point for the optics, 107 empty bands): 74 s on 16 vCPUs (Intel Xeon).", "Together these used 43 vCPU-minutes."]}}